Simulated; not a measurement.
{"formula": "Mn2AlC", "space_group": "P6_3/mmc", "property": "surface energy and work function", "of": {"face": "(0 0 0 1)", "terminations": ["Mn, with C at 1.09 Å beneath it as cut", "Al, with Mn at 2.11 Å beneath it as cut"]}, "method": {"name": "r²SCAN on a slab", "program": "dft", "known_error": "In our r²SCAN tests on four faces of Fe and Ni, work functions were 0.25 to 1.0 eV too low, and Fe's mean surface energy matched measurement; other magnets' are untested."}, "notes": ["The slab was started in the crystal's magnetic order, and no other was tried at the face.", "The surface stress is rough: in our test on one face of a metal, it went from 0.8 to 1.9 N/m with the mesh and the thickness.", "The moments are sizes, for each element's outermost atoms, however deep those lie. Each is within a sphere whose radius is about 0.4 of its atom's shortest bond, so a change in that bond at the face changes the value by that alone.", "The cut breaks 42.5 Mn–Al (2.68 Å) bonds per nm², for the two new faces together.", "The slab's two sides differ, so its energy and stress are their means, and any pair of numbers is in the order of the terminations.", "The slab is bare and stoichiometric. A learned potential (PET-OMat) chose its cut and starting positions, from which r²SCAN relaxed it, with its middle held. A reconstruction may have been missed, and no other thickness was tried.", "The remaining notes are on the crystal's structure and ground state.", "r²SCAN can give a metal moments that are too large, or that the real one lacks, and can choose the wrong order."], "values": {"mean_surface_energy_J_per_m2": 2.03, "work_function_eV": [4.73, 4.24], "mean_tensile_surface_stress_averaged_over_directions_N_per_m": 0.6, "outer_atoms_move_out_from_slab_middle_A": [{"Mn": 0.01}, {"Al": 0.06}], "moment_within_spheres_of_topmost_atoms_μB": [{"Mn": 2.76}, {"Mn": 2.46}], "their_moment_within_spheres_in_the_crystal_μB": [{"Mn": 2.34}, {"Mn": 2.34}]}, "structure": {"cell": {"a": 2.854, "c": 12.805}, "sites": [["Mn", "4f", "1/3", "2/3", 0.5851], ["Al", "2c", "1/3", "2/3", 0.25], ["C", "2a", 0, 0, 0]], "relaxed_in": "r²SCAN", "starting_structure": "a calculated one, made by putting other elements into a structure from the Materials Project or the Crystallography Open Database and relaxing it with the learned potential PET-OMat", "slab": {"atoms": 8, "thickness_A": 12.8, "surface_cell": {"a": 2.85, "b": 2.85, "gamma": 120.0}}}, "ground_state": {"method": "r²SCAN", "program": "dft", "energy_above_hull_meV_per_atom": 0, "magnetic_order": "antiferromagnetic"}, "run_times": {"this_property": ["The learned potential PET-OMat, first guess at the structure, which DFT may not use (8 atoms): 10 s on 4 vCPUs (AMD EPYC).", "The learned potential PET-OMat, screening and relaxations of candidate slabs, 3 runs (at most 96 atoms): from 24 s (1 face) to 4.2 min (13 faces) on 16 vCPUs, summing to 5.9 min.", "r²SCAN relaxation in a fixed cell, 3 runs (spin-polarised, cell with vacuum): from 12 s (8 atoms, 169 k-points, 5 steps) to 4.0 min (40 atoms, 39 k-points, 5 steps) on 16 vCPUs, summing to 5.0 min.", "r²SCAN single point, 5 runs (spin-polarised): from 10 s (8 atoms, 2,166 k-points) to 2.9 min (40 atoms, 95 k-points, cell with vacuum) on 16 vCPUs (AMD EPYC), summing to 5.7 min.", "r²SCAN single point (8 atoms, 361 k-points, spin-polarised, cell with vacuum): 30 s on 4 vCPUs (Intel Xeon).", "Together these used 4.5 vCPU-hours.", "These runs were for 3 cuts of its faces together."]}}